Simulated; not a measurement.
{"formula": "CuAuIn2S4", "space_group": "Fmm2", "property": "point defect", "of": {"defect": "Mg on In's site"}, "method": {"name": "r²SCAN supercell at one k-point, searched from several starting structures in PBEsol, corrected for its size, and set against HSE06's band edges", "program": "VASP 6.6.1, with our DFT code for the band edges and the permittivity, and pydefect 0.10.1 for the correction", "known_error": "Twenty-four acceptors' levels were 0.26 eV from measured ones on average, and mostly too deep; formation energies were 0.5 eV off for Schottky and Frenkel pairs, nearly all in halides, and a like calculation of neutral oxygen vacancies was 0.8 eV off."}, "notes": ["Charges from +1 to −1 were calculated, in a supercell of 48 atoms whose images lie 10.6 Å apart. There, at one mean-value k-point, away from Γ, VASP relaxed eight defect structures with PBEsol, and then, with r²SCAN, the best at each charge that the defect held. A relaxation stops, often at its first step in the second functional, once it is predicted to gain under 4 meV more in the first or 8 meV in the second, and that gain is counted. One that runs out of steps may have up to 50 meV left. The size correction (after Kumagai and Oba) uses a static permittivity of 10.2 to 12.8 by axis.", "Only the nearest neighbours are listed, so longer bonds may be left out.", "The remaining notes are on the crystal's structure and ground state.", "r²SCAN puts Cu's and Ag's filled d levels too high, so such a compound's gap is typically 0.6 to 1.1 eV too narrow, and can close."], "caution": "Some of these results are doubtful; see the notes after them.", "values": {"stable_charges": null, "transition_levels": null, "formation_energy_with_fermi_level_at_valence_band_top_eV": null, "formation_energy_with_fermi_level_in_mid_gap_eV": null}, "structure": {"cell": {"a": 7.994, "b": 7.987, "c": 11.441}, "sites": [["Cu", "4a", 0, 0, 0], ["Au", "4a", 0, 0, 0.4008], ["In", "8b", 0.25, 0.25, 0.2263], ["S", "8c", 0, 0.2469, 0.0972], ["S", "8d", 0.2151, 0, 0.8612]], "relaxed_in": "r²SCAN", "starting_structure": "a calculated one from the Alexandria database"}, "ground_state": {"method": "r²SCAN", "program": "our DFT code", "energy_above_hull_meV_per_atom": 51, "magnetic_order": "none"}, "notes_on_the_results": {"notes": ["The band edges are HSE06's, by our DFT code, 1.8 eV apart. Aligned by the mean electrostatic potential, HSE06's valence-band top lies 0.65 eV below r²SCAN's, and its conduction-band bottom 0.12 eV above r²SCAN's, whose gap is 0.98 eV with the supercell's settings. These values leave out spin–orbit coupling, which hardly changes the ground state's gap. Unless it is said below, a deep level stays put while those edges move, so its depth changes by that edge's shift.", "The defect's levels aren't settled, since at a charge of +1 the whole cell rearranged. Started from the same rearrangement, the perfect supercell gains nothing that matters in PBEsol, so the rearrangement is the defect's own, and reaches too far for this cell.", "The study goes on without counting those runs of the defect, so none of the numbers below is settled. That leaves no calculated state at a charge of +1, though one there may be stable. It may lie far lower, so any formation energy below may be far too high, and any charge beyond those that were calculated is a guess. As the Fermi level rises through the gap, the defect's charge goes from 0 to −1. (0/−1) lies 0.33 eV above the valence-band top and 1.42 eV below the conduction-band bottom: its hole traps itself on a single Cu (one with 4 S neighbours). That comes from the closed shell's own orbital, counted from the band edge, which avoids the self-interaction that spreads such a carrier. This level moves with that edge, so HSE06's shift is no part of its depth.", "At a charge of −1, it has 4 S at 2.43 to 2.48 Å, where In had 4 S at 2.49 to 2.54 Å. At a charge of 0 the defect has the trapped hole. 53% of its orbital is on one Cu, with 25% in all on two S nearby. The Cu's 4 bonds to S, of 2.25 to 2.37 Å, change by between −0.08 and +0.10 Å.", "Formation energy, not settled: 0.45 eV with the Fermi level in mid-gap (1.00 eV at the valence-band top and −0.43 eV at the conduction-band bottom), under the conditions of growth that favour the defect most, with chemical potentials, counted from the elements at 0 K, of −3.22 eV for Mg and −1.71 eV for In, in equilibrium with solid AuInS₂ from OQMD, solid AuS from our own calculations, solid Au₂S from the Materials Project and solid MgIn₂S₄ from the Materials Project. Where the energy is below zero, the defect would form until it had moved the Fermi level. These energies put the crystal 51 meV per atom above its competing phases of other formulas, so it is taken as level with them, which narrows the chemical potentials' range or fixes them.", "At a charge of 0 the defect can capture an electron from the conduction-band bottom, which frees 1.42 eV. Its luminescence isn't settled, since its levels aren't, so these numbers are only for information. The atoms then move, by 2.7 amu^½ Å in mass-weighted distance, and give 0.22 eV to phonons, so the emission peaks at 1.21 eV. Of that relaxation, 0.07 eV is the correction for the cell's size, mostly for the ions' polarisation beyond it. The motion and its forces are only those within the cell. By the forces that set off that motion, the phonons' mean energy is 26 meV, and so the Huang–Rhys factor is 8.3. That makes the band 0.18 eV wide at half its height in the cold, and 0.26 eV at 300 K. The two states' parabolas cross 1.7 eV up, which is the classical barrier to capture without light. Any error in HSE06's gap passes into these energies.", "At a charge of +1 at least one starting structure didn't settle, or rearranged the whole cell, and is left out.", "These further numbers aren't settled. A state at a charge of +1 isn't counted, since the whole cell rearranged. If it is counted, then by r²SCAN's own states, at +1, 0 and −1, without the trapped one, the uncounted state at a charge of +1 misses being stable by 0.69 eV."]}, "run_times": {"this_property": ["Our DFT code, r²SCAN single point (8 atoms, 4×4×4 k-mesh): 11 s on 4 vCPUs (Intel Xeon).", "Our DFT code, HSE06 single point with band energies (8 atoms, 75 k-points, bands at 1 k-point): 56 s on 16 vCPUs (Intel Xeon).", "Our DFT code, r²SCAN single point with band energies (8 atoms, 5×5×5 k-mesh, bands at 4 k-points): 10 s on 4 vCPUs (Intel Xeon).", "Our DFT code, r²SCAN DFPT Γ-point phonons, permittivity and Born charges with their ground state (8 atoms, 128 k-points, 432-point k-mesh for the density and further k-points of its own for the field's response): 2.1 min on 16 vCPUs (Intel Xeon).", "pydefect, finite-size charge corrections, 12 runs: 2 to 3 s each on 4 vCPUs (AMD EPYC), summing to 29 s.", "Its runs, timed or not, include those on the perfect crystal, and any on an element, but not those behind its hull of competing phases."]}}